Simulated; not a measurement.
{"formula": "C15H6BrF4N", "space_group": "P-1", "property": "band gap", "method": {"name": "HSE06, without phonons or spin–orbit coupling, but for the values that name the coupling", "program": "dft", "known_error": ""}, "notes": ["Coordinates of k are in the reciprocal axes of the conventional cell."], "structure": {"cell": {"a": 7.783, "b": 8.098, "c": 10.064, "alpha": 89.84, "beta": 95.41, "gamma": 107.82}, "sites": [["C", "2i", -0.0013, 0.4351, 0.1871], ["C", "2i", -0.0009, 0.2248, 0.0154], ["C", "2i", 0.0377, 0.3754, 0.6306], ["C", "2i", 0.0412, 0.1875, 0.4396], ["C", "2i", 0.0934, 0.7023, 0.9033], ["C", "2i", 0.1074, 0.4966, 0.7293], ["C", "2i", 0.1248, 0.1065, 0.3569], ["C", "2i", 0.1363, 0.3009, 0.5456], ["C", "2i", 0.1888, 0.4996, 0.1919], ["C", "2i", 0.1886, 0.288, 0.0238], ["C", "2i", 0.2827, 0.4268, 0.1124], ["C", "2i", 0.2893, 0.2133, 0.9452], ["C", "2i", 0.3107, 0.1353, 0.3747], ["C", "2i", 0.3234, 0.3264, 0.5612], ["C", "2i", 0.4084, 0.2472, 0.4786], ["H", "2i", 0.0741, 0.8802, 0.0542], ["H", "2i", 0.1084, 0.6753, 0.3908], ["H", "2i", 0.2401, 0.7535, 0.9089], ["H", "2i", 0.2528, 0.5537, 0.7491], ["H", "2i", 0.2646, 0.608, 0.2579], ["H", "2i", 0.4291, 0.4769, 0.1175], ["N", "2i", 0.3766, 0.155, 0.884], ["Br", "2i", 0.4266, 0.0261, 0.2649], ["F", "2i", 0.0229, -0.0025, 0.2607], ["F", "2i", 0.1384, 0.847, 0.5833], ["F", "2i", 0.412, 0.7182, 0.5004], ["F", "2i", 0.4287, 0.4309, 0.6593]], "relaxed_in": "r²SCAN+rVV10", "starting_structure": "a measured one from the Crystallography Open Database"}, "values": {"band_gap_eV": 2.86, "gap_type": "direct", "valence_top_at": "Γ", "conduction_bottom_at": "Γ", "least_direct_gap_eV": 2.86, "band_gap_with_spin_orbit_eV": 2.86}, "ground_state": {"method": "r²SCAN+rVV10", "program": "dft", "energy_above_hull_meV_per_atom": 368, "band_gap_eV": 2.26, "magnetic_order": "none"}, "notes_on_the_results": {"notes": ["The valence bands are as high at the zone-boundary point k = (0.5, 0, 0), to within 0.01 eV.", "Spin–orbit coupling doesn't change the gap in r²SCAN on this structure, and so is taken not to change HSE06's."]}, "run_times": {"this_property": ["HSE06 single point with band energies (54 atoms, 18 k-points, bands at 6 k-points): 47 s on 32 vCPUs (Intel Xeon).", "r²SCAN single point, 2 runs (54 atoms): 7 s (18 k-points) and 11 s (75 k-points) on 16 vCPUs (AMD EPYC).", "r²SCAN single point with band energies, 2 runs (54 atoms, 18 k-points): 15 s (bands at 88 k-points) and 25 s (bands at 31 k-points) on 16 vCPUs.", "r²SCAN+SOC single point with band energies (54 atoms, 18 k-points, with a search for the band edges over many further k-points): 16 s on 16 vCPUs (AMD EPYC).", "Together these used 45 vCPU-minutes.", "Of these, the runs added for a study of the band edges with spin–orbit coupling (methods run: r²SCAN, r²SCAN+SOC) used 20 vCPU-minutes.", "A calculation may also rest on runs that weren't added for it."]}}